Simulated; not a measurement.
{"formula": "Tl2Y2HfSe6", "space_group": "C2/m", "property": "Bader charges", "method": {"name": "r²SCAN+rVV10, with Bader's analysis of the density", "program": "our DFT code", "known_error": "In our tests on over 100 crystals, our DFT code's and VASP's mean charges of an element differed by 0.01 e in the median, and by about 0.3 e at most, in perchlorates, where our DFT code's match a calculation with all the electrons."}, "notes": ["A Bader charge is not an oxidation state: in a salt it's usually smaller, and in an alloy it also counts how the atoms share the space.", "Our own script averages the atoms' charges, and gives any maximum of the density on a bond between two like atoms of a non-metal or metalloid to those atoms.", "The values leave out spin–orbit coupling.", "The remaining notes are on the crystal's structure and ground state.", "The gap in r²SCAN+rVV10 is typically 20 to 30% too narrow, by our tests."], "structure": {"cell": {"a": 6.973, "b": 12.04, "c": 8.071, "beta": 107.32}, "sites": [["Tl", "4g", 0, 0.1706, 0], ["Y", "4h", 0, 0.3325, 0.5], ["Hf", "2c", 0, 0, 0.5], ["Se", "4i", 0.2454, 0, 0.2969], ["Se", "8j", 0.2288, 0.1568, 0.7025]], "relaxed_in": "r²SCAN+rVV10", "starting_structure": "a calculated one from the Alexandria database"}, "values": {"mean_charges_e": {"Tl": 0.61, "Y": 1.95, "Hf": 2.12, "Se": -1.2}, "mean_basin_volumes_Å3": {"Tl": 31.5, "Y": 15.1, "Hf": 13.4, "Se": 35.0}}, "ground_state": {"method": "r²SCAN+rVV10", "program": "our DFT code", "energy_above_hull_meV_per_atom": 21, "magnetic_order": "none"}, "notes_on_the_results": {"notes": ["The basins leave out 2% of the cell, where the density is under 0.001 electrons per bohr³."]}, "run_times": {"this_property": ["Our DFT code, r²SCAN+rVV10 single point with Bader charges (11 atoms, 108 k-points): 16 s on 16 vCPUs (Intel Xeon)."]}}